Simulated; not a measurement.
{"film": "amorphous In–Ga oxide (In:Ga = 2:1)", "defect": "an oxygen vacancy", "method": "Plane-wave PAW DFT in VASP 6.6.1, with the potentials In_d, Ga_d_GW, Zn, O and H, at 450 eV, in a periodic amorphous cell of about 72 metal atoms, made self-consistent at the one k-point (¼, ¼, ¼). Each run begins with a rough one in PBEsol, which in a charged cell gives a BRMIX warning, as it starts from neutral atoms. Every run is a single point at a structure that r²SCAN relaxed in our DFT code, in a cell that a learned potential had quenched. A defect's structure is a minimum from a search about one site. It needn't be the lowest there, nor its charge the stable one. The cell has one defect for about 100 O, and a uniform background cancels any charge. Its O are matched to the perfect film's by the least movement, which also names any vacant site, and a distance from the defect is from the nearest of that site and its H. r²SCAN and LAK are meta-GGAs, and HSE06 is a screened hybrid. A shift is a core electron's binding energy, as XPS sees it, less its element's mean in the perfect cell. An initial-state shift has no hole, and is that of the depth of r²SCAN's 1s level, for the metals too. A shift with the hole comes from the cost in total energy of taking an electron from one atom's O 1s, In 3d, Ga 2p or Zn 2p shell and out of the cell, while the valence electrons relax, without spin, and the atoms and the other core electrons are held. That cost less the 1s level's depth is set against its mean over eight O, or two atoms of that metal, drawn at random from the perfect cell, and the difference is added to the initial-state shift. A defect's cell is aligned with the perfect one on the levels of the half of the atoms that lie furthest from the defect. The atoms described are any hydroxyl's O, the nearest metal to any H on metal and, where electrons are trapped, the nearby metal or pair of metals whose spheres gain most s electrons in r²SCAN. Beside an H, those must also match the metals that hold the electrons in our DFT code. If that leaves no O or no metal, the most changed one is added, which is that within 4 Å whose 1s level the defect moves most, up or down. In, Ga and Zn count as bonded to O within 2.65, 2.35 and 2.5 Å, and to H within 2.45, 2.2 and 2.25, and H to O within 1.3.", "film's_making": "The film is modelled by 8 cubic, periodic and stoichiometric cells of 180 atoms, with no surface and no hydrogen of their own. A learned potential cooled each from a melt, at 10 K/ps from 1,900 to 700 K, at no pressure. r²SCAN relaxed the cells to zero pressure, though a cube keeps a shear stress of about 1 GPa, and aged them: it put a vacancy (neutral, and +2) or a proton at each O, or a hydride beside each metal atom, relaxed, undid that and relaxed again, and kept any form that was over 0.04 eV lower with no O–O or metal–metal bond. A wider search can still find lower ones. A sputtered or ALD film isn't made so, and its structure may differ.", "known_errors": "An initial-state shift can have the wrong sign beside a defect: in our first 450 or so defects, r²SCAN's hole added 0.4 to 1.0 eV at a hydroxyl, and took 0.3 to 1.0 eV from a metal with trapped electrons, 0.2 ± 0.1 from a hydride's metal and 0.1 ± 0.2 from an O beside a vacancy. Beside a charged defect that was alone, with no free carriers, the shifts would be roughly 0.2 eV higher for each positive charge and lower for each negative one, which can be 100% of them, and that isn't added. The few drawn atoms leave the zero of the shifts with a hole unsure by about 0.04 eV, or 8% of a shift of 0.5 eV. In five defects' cells, a cutoff of 600 eV or four k-points moved r²SCAN's shifts by at most 0.01 eV, or 2% of their mean size. Between gases, such shifts were within about 5% of those of PySCF with all electrons, though each metal had only two or three gases. No larger cell was tried, and no second code has repeated a film.", "lab_check": "Against hydroxyls' measured O 1s shifts in eight crystalline hydroxides and oxyhydroxides, r²SCAN's were 14% (0.16 eV) off on average, mostly too small, which passes our bar of 25%. LAK's and HSE06's were 12% off. In amorphous InGaZnO₄, ZnGa₂O₄ and ZnAl₂O₄, seven separations of O 1s from a metal's line, less the same in that metal's own oxide, were 92% (0.23 eV) off in r²SCAN, which misses that bar, though the sources themselves scatter by 0.1 to 0.3 eV. The shifts of metal–metal bonds in GaSe and InSe had the right sign and were 33% too small, but are too few for a test. No shift at a vacancy or a hydride was checked.", "series": "XPS shifts: oxygen vacancies in amorphous In–Ga oxide (In:Ga = 2:1)", "cell": {"name": "cell 7, site 161", "atoms_with_no_defect": "In48 Ga24 O108", "side_Å": 13.21, "film's_density_g/cm³": 6.44}, "charge": "+2", "metals_about_the_vacant_site_in_the_perfect_film": "In3", "atoms_within_4_Å_of_the_defect_or_described_below,_by_their_numbers_in_this_cell,_xyz_in_Å": "the vacant site: 0.00 0.00 0.00; In 35: 1.99 -0.85 -0.13; O 171: 1.57 0.33 1.56; In 38: -0.38 0.51 2.26; In 9: -1.30 0.09 -2.15; O 166: -1.27 1.96 -1.38; O 89: -2.04 -0.61 1.69; O 84: 1.83 -1.44 -2.10; O 161: -0.82 -3.00 -0.52; O 92: -1.08 2.50 1.70; O 172: 1.60 -2.61 1.26; O 146: 3.11 1.08 -0.75; In 43: -2.56 -2.20 0.27; O 167: -2.90 -1.03 -1.47; In 26: -0.34 3.41 -0.10; O 138: 0.16 0.10 -3.50; O 122: -0.14 -1.22 3.64; O 90: 1.97 3.28 0.81; In 14: 3.28 1.68 1.51", "atoms": [{"line": "O 1s of atom 171", "is": "the most changed O within 4 Å", "neighbours_(and_how_many_O_each_metal_has)": "In at 2.08 Å (5 O), In at 2.11 Å (5 O), In at 2.18 Å (6 O)", "from_the_defect_Å": 2.24, "in_the_perfect_film": "In at 2.10 Å (6 O), In at 2.19 Å (6 O), In at 2.34 Å (6 O), In at 2.38 Å (6 O)", "moved_from_there_Å": 0.57, "initial-state_shift_in_r²SCAN_eV": 0.68, "of_which_the_change_from_the_perfect_film_eV": 0.63, "shift_with_the_hole_eV": {"r²SCAN": 0.49, "LAK": 0.52, "HSE06": 0.53}}, {"line": "In 3d of atom 9", "is": "the most changed metal within 4 Å", "neighbours": "O at 1.99, 2.03, 2.07 and 2.22 Å; nearest metal Ga at 3.00 Å", "from_the_defect_Å": 2.51, "in_the_perfect_film": "O at 2.03, 2.05, 2.06 and 2.13 Å; nearest metal Ga at 3.28 Å", "moved_from_there_Å": 0.46, "initial-state_shift_in_r²SCAN_eV": 0.82, "of_which_the_change_from_the_perfect_film_eV": 0.74, "shift_with_the_hole_eV": {"r²SCAN": 0.72, "LAK": 0.71, "HSE06": 0.82}}], "other_atoms_within_4_Å": {"columns": "the atom (and its neighbours), its distance from the defect in Å, its initial-state shift in r²SCAN, and the change in that from the perfect film, in eV", "rows": ["In 35 (5 O, was 6 O) 2.17 0.30 0.65", "In 38 (5 O, was 6 O) 2.34 0.40 0.36", "O 166 (In3) 2.71 0.36 0.43", "O 89 (In3Ga) 2.72 0.39 0.36", "O 84 (In2Ga) 3.14 -0.17 0.54", "O 161 (In3) 3.15 -0.54 0.29", "O 92 (In3Ga) 3.21 0.76 0.17", "O 172 (In4) 3.31 0.15 0.25", "O 146 (In3Ga) 3.37 0.02 0.03", "In 43 (6 O) 3.39 0.05 0.08", "O 167 (In4) 3.42 0.89 0.28", "In 26 (6 O) 3.43 0.67 0.09", "O 138 (InGa2) 3.51 -0.14 0.14", "O 122 (In3Ga) 3.84 0.33 0.31", "O 90 (In2Ga2) 3.91 0.85 -0.01", "In 14 (6 O) 3.99 0.41 0.04"]}, "initial-state_shifts_in_r²SCAN_of_the_cell's_107_O": {"mean_change_from_the_perfect_film_of_the_12_within_4_Å_eV": 0.29, "greatest_eV": {"here": 0.89, "at_the_same_sites_in_the_perfect_film": 0.89}, "number_over_+0.8_eV": {"here": 4, "at_the_same_sites_in_the_perfect_film": 3}}, "rough_addition_to_the_shifts_beside_the_defect_if_it_were_alone,_with_no_background_or_free_carriers,_as_a_point_charge_in_the_film's_calculated_static_permittivity_eV": 0.34, "mean_seconds_for_one_hole_on_16_vCPUs,_with_the_last_two_starting_from_r²SCAN's_orbitals": {"the start in PBEsol": 236, "r²SCAN": 376, "LAK": 524, "HSE06": 2339}, "run_times": ["r²SCAN ground state, with core levels and field gradients, in VASP, 2 runs (179 to 180 atoms): 723 to 745 s each on 16 vCPUs (AMD EPYC, Intel Xeon).", "single points with a core hole in r²SCAN, then LAK, then HSE06, in VASP, 2 runs (179 atoms): 3,299 to 3,654 s each on 16 vCPUs (AMD EPYC, Intel Xeon).", "LAK ground state, with core levels and field gradients, in VASP (179 atoms): 918 s on 16 vCPUs (AMD EPYC).", "HSE06 ground state, with core levels and field gradients, in VASP (179 atoms): 2,919 s on 16 vCPUs (AMD EPYC)."]}